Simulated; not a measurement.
{"step": "Al(CH3CH(CH2)CH3)2* + ScCl3* → Al(CH3CH(CH2)CH3)2Cl* + ScCl2*", "abbreviations": {"CH3CH(CH2)CH3": "isobutyl, C4H9"}, "face": "Al₃Sc(111)", "about": "Part of a network of reactions for the thermal atomic layer deposition of Al3Sc on itself. The slab was cut from the crystal at rev-vdW-DF2's lattice (a = 4.094 Å), and is 7.3 Å thick, with its lowest 50% of atoms held and Al and Sc outermost. In rev-vdW-DF2 it had the lowest surface energy of 9 endings of 5 low-index faces that aren't polar, each in its smallest cell, at chemical potentials midway between those of the film's equilibria with its two neighbouring solids. In rev-vdW-DF2's tests of this slab with Cl, CO and an adatom, a finer k-mesh than the energies' moved an energy of adsorption by up to 0.03 eV (2.3%), a wider cell (where the site was the same) by 0.04 eV (2.8%), and more held layers by 0.11 eV (7.6%), where the percentages are of those energies' mean size.", "method": "Plane-wave PAW DFT in our DFT code. rev-vdW-DF2 made the structures and vibrations, from starts that learned potentials proposed, and r²SCAN+rVV10, optB88-vdW and RPBE are single points on those structures. optB88-vdW is close kin to rev-vdW-DF2, so their agreement shows little, and RPBE has no dispersion, so it binds large fragments too weakly. A star marks what is adsorbed. Each fragment is alone in its cell on a clean face, where a film that grows is crowded and rough. Energies are electronic, with no zero-point energy unless they say so. The slab is Al84Sc28, with its lowest 56 atoms held, in a cell of 2.03 nm² by 27.5 Å, with a dipole correction. Its k-mesh is 2×2 shifted for structures and 2×2 shifted for energies, which are extrapolated from a Gaussian smearing of 0.2 eV. Each energy had a search for lower electronic states. rev-vdW-DF2's also tested for a magnet, and the other methods have spin only where it found one. Wavenumbers are with the slab held still, so by the reduced mass the stretch of a bond to one of its atoms is too low, by up to about half where that atom is much the lighter. Reactants and products are each at their lowest found, and apart, from runs that aren't among those timed here. For a metal complex that any cycle doses, a whole silane, H2, O2, O3 and N2O, that is only among the forms in which it lands from the gas. Atoms count as bonded within 1.22 times the sum of their covalent radii plus 0.1 Å, and hollows of different stacking aren't told apart.", "search": "The learned potential PET-MAD began 18 scans and 40 guesses with the bonds half made, and refined the lowest, which it also tried at 24 other places. Another learned potential climbed from 32 copies of the lowest tops. DFT tried 3 of the lowest paths, and a lower one may exist. Moves between sites and conformers are taken to be faster than the step. One calculator jumped between all these structures, which is the likely cause of any warning on its trajectory's energy.", "known_errors": ["Against 15 barriers of small molecules on Ru, Rh, Ir and NiAl, derived from measurements (three are those of functionals that match molecular beams, one of them RPBE), the mean absolute error was 0.41 eV (46% of the mean size) in rev-vdW-DF2, 0.50 (55%) in r²SCAN+rVV10, 0.35 (39%) in optB88-vdW and 0.16 (18%) in RPBE. On average rev-vdW-DF2 put the 7 from the gas 0.56 eV (77%) too low, the 5 splittings on the surface 0.29 eV (31%) too low and the 3 recombinations 0.28 eV (22%) too high. In rev-vdW-DF2, 29 differences between them of over 0.2 eV (0.87 on average) were 58% off, and 86% had the right sign. So rev-vdW-DF2 missed our pass mark (0.2 eV and 25%, with differences under 50% off and 85% right in sign). RPBE met it. Trends between faces are barely tested. No measured case had a halogen, a precursor or a large ligand, or was on Mo or a silicide.", "In all 26 whole reactions that were checked against tabulated enthalpies (of metal halides, carbonyls and RuO₄), all four methods put the way from the gaseous precursor to the film too far uphill, by a mean 1.6 to 1.9 eV a molecule (47% to 57% of the mean size). Their spread doesn't show this error, and how it's shared among the steps is unknown.", "A random 162 steps were searched again on PET-MAD alone, about three times as hard and from another seed. In rev-vdW-DF2 its top was over 0.1 eV lower (about 14% of a typical barrier) in 24, and that much higher in 11. Only 10 of the lower ones were converged saddles that lead to the products, and those were at most 0.5 eV lower.", "As a test of the program alone, VASP made r²SCAN+rVV10 single points on the same structures for 1099 steps of smaller fragments without spin. Its barriers differed from our DFT code's by a mean 0.004 eV (0.6% of their mean size), and by at most 0.03."], "outcome": "The top is a saddle that was converged on DFT's forces, with a negative curvature along its mode. DFT relaxations from its two sides gave the structures before and after it. Those could stop at 0.05 eV/Å, so either may be a shelf and no true minimum.", "top_above_the_reactants_eV": {"rev-vdW-DF2": 1.05, "r²SCAN+rVV10": 1.14, "optB88-vdW": 1.07, "RPBE": 1.18, "range": "0.13 eV, 12% of their mean size (0.09 eV without RPBE)"}, "reaction_energy_eV": {"rev-vdW-DF2": 0.73, "r²SCAN+rVV10": 0.75, "optB88-vdW": 0.74, "RPBE": 0.82, "range": "0.09 eV, 12% of their mean size (0.02 eV without RPBE)", "signs": "agree"}, "rates": {"about": "By transition-state theory, at kT/h over the highest in free energy of the top and the two sides, with no tunnelling, diffusion or count of equivalent paths. Where two fragments meet, a constant is per site, and is to be multiplied by both coverages. The adsorbate's atoms vibrate harmonically on a rigid slab, with imaginary modes and those under 50 cm⁻¹ raised to that, which understates the entropy of what is loosely bound.", "°C": [200, 300, 400], "forward": {"rev-vdW-DF2_zero_point_change_to_the_top_eV": -0.02, "rev-vdW-DF2_prefactor_over_the_top_at_300_°C_per_s": "5.6e+12", "log10_rate_constant_per_s": {"rev-vdW-DF2": [1.7, 3.6, 5.0], "r²SCAN+rVV10": [0.7, 2.9, 4.4], "optB88-vdW": [1.5, 3.5, 4.9], "RPBE": [0.4, 2.6, 4.1], "range": [1.3, 1.0, 0.9], "range_without_RPBE": [1.0, 0.7, 0.6]}}, "backward": {"rev-vdW-DF2_zero_point_change_to_the_top_eV": -0.01, "rev-vdW-DF2_prefactor_over_the_top_at_300_°C_per_s": "1.2e+13", "log10_rate_constant_per_s": {"rev-vdW-DF2": [9.7, 10.3, 10.8], "r²SCAN+rVV10": [9.1, 9.8, 10.3], "optB88-vdW": [9.7, 10.3, 10.7], "RPBE": [9.4, 10.1, 10.6], "range": [0.6, 0.5, 0.5], "range_without_RPBE": [0.6, 0.5, 0.5]}}}, "in_rev-vdW-DF2": {"apart": {"Al(CH3CH(CH2)CH3)2*": "Al to 2 Al and 1 Sc; C to 1 Sc; H to 1 Sc", "ScCl3*": "Sc to 3 Al; Cl to 1 Sc (×3)", "Al(CH3CH(CH2)CH3)2Cl*": "Al to 2 Al and 1 Sc; Cl to 1 Sc", "ScCl2*": "Sc to 3 Al and 2 Sc; Cl to 1 Sc (×2)"}, "along_the_path": {"before": {"eV_against_the_top_on_the_structures_mesh": -0.89, "parting_Sc28–Cl29_Å": 2.49, "forming_Al1–Cl29_Å": 4.79, "bonded": "Al to 2 Al and 1 Sc; C to 1 Sc; H to 1 Sc; Sc to 3 Al; Cl to 1 Sc (×3)"}, "top": {"eV_against_the_top_on_the_structures_mesh": 0.0, "parting_Sc28–Cl29_Å": 4.1, "forming_Al1–Cl29_Å": 2.67, "bonded": "Al to 2 Al and 1 Sc; H to 1 Sc; Sc to 3 Al and 2 Sc; Cl to 1 Al and 1 Sc; Cl to 1 Sc (×2)"}, "after": {"eV_against_the_top_on_the_structures_mesh": 0.0, "parting_Sc28–Cl29_Å": 4.19, "forming_Al1–Cl29_Å": 2.47, "bonded": "Al to 2 Al and 1 Sc; H to 1 Sc; Sc to 3 Al and 2 Sc; Cl to 1 Al and 1 Sc; Cl to 1 Sc (×2)"}}, "at_the_top": {"bonds_to_the_slab_Å": {"Al1–Al(s)": [2.69, 2.86], "Al1–Sc(s)": [3.0], "H17–Sc(s)": [2.29], "Sc28–Al(s)": [2.69, 2.92, 2.93], "Sc28–Sc(s)": [3.61, 3.62], "Cl29–Al(s)": [2.62], "Cl29–Sc(s)": [2.77], "Cl30–Sc(s)": [2.65], "Cl31–Sc(s)": [2.66]}, "own_bonds_Å": {"Al1–C2": 1.99, "C2–C5": 1.53, "C5–C7": 1.53, "C5–C11": 1.53, "Al1–C15": 2.01, "C15–C18": 1.55, "C18–C20": 1.53, "C18–C24": 1.53, "Al1–Cl29": 2.67, "Sc28–Cl30": 2.44, "Sc28–Cl31": 2.44}, "bader_charge_e": -0.78, "bader_charges_e": {"Al1": 1.61, "C2": -0.65, "C5": 0.09, "C7": 0.02, "C11": 0.02, "C15": -0.71, "C18": 0.09, "C20": 0.01, "C24": 0.03, "Sc28": 1.44, "Cl29": -0.84, "Cl30": -0.73, "Cl31": -0.74}, "work_function_eV": {"clean": 4.43, "with_it": 4.21}, "d_band_centre_of_the_bonded_atoms_when_clean_eV": 1.96, "largest_move_of_a_slab_atom_Å": 0.35, "wavenumbers_cm-1": "37i 34 39 53 59 62 65 70 73 78 83 94 104 107 113 113 140 142 148 166 196 214 236 243 244 269 277 281 313 326 344 362 381 408 425 571 580 617 654 802 811 882 898 924 934 939 942 1000 1007 1052 1056 1129 1145 1154 1168 1177 1226 1249 1265 1297 1307 1333 1345 1346 1362 1366 1380 1426 1427 1432 1435 1444 1445 1448 1451 2668 2719 2871 2877 2895 2918 2919 2920 2923 2924 2981 2984 2987 2988 2993 2994 3002 3004", "structure_Å": "Al1 0.00 0.00 2.17; C2 1.20 0.91 3.48; H3 0.65 1.87 3.60; H4 1.09 0.39 4.46; C5 2.68 1.20 3.22; H6 2.79 1.44 2.13; C7 3.17 2.42 4.00; H8 4.23 2.64 3.79; H9 2.58 3.32 3.75; H10 3.07 2.25 5.09; C11 3.56 -0.02 3.51; H12 3.26 -0.89 2.91; H13 4.62 0.19 3.29; H14 3.48 -0.30 4.57; C15 -1.91 0.14 2.79; H16 -1.91 1.20 3.11; H17 -2.78 0.08 2.09; C18 -2.30 -0.73 4.01; H19 -1.44 -0.75 4.71; C20 -2.61 -2.18 3.61; H21 -3.50 -2.21 2.95; H22 -1.78 -2.65 3.06; H23 -2.82 -2.79 4.49; C24 -3.49 -0.11 4.74; H25 -3.26 0.90 5.11; H26 -3.79 -0.73 5.61; H27 -4.36 -0.04 4.07; Sc28 -0.13 -6.44 2.02; Cl29 0.94 -2.49 2.15; Cl30 -2.39 -5.77 2.65; Cl31 0.85 -8.59 2.67; Sc(s) -2.00 0.22 -0.06; Al(s) 0.13 -1.62 -0.18; Al(s) 0.75 1.17 -0.13; Sc(s) 1.23 -9.19 0.11; Sc(s) -3.05 -5.51 0.10; Al(s) 1.87 -6.36 -0.11; Al(s) -0.98 -7.44 -0.34; Al(s) -0.38 -4.61 -0.25; Sc(s) 2.31 -3.53 -0.02"}}, "notes": ["Whatever has over nine atoms other than H is in a wider cell than the rest. Each energy is taken against its own cell's clean slab."], "run_times": ["a search for a fragment's poses with the learned potential PET-MAD (139 atoms): 1,312 s on 16 vCPUs (AMD EPYC).", "a search for a step's saddles with the learned potential PET-MAD (143 atoms): 2,833 s on 16 vCPUs (Intel Xeon).", "rev-vdW-DF2 search for a saddle and its ends in our DFT code, with the learned potential PET-MAD choosing the steps, 2 runs (143 atoms): 1,109 to 2,487 s each on 16 vCPUs (AMD EPYC, Intel Xeon).", "rev-vdW-DF2 relaxation of a slab in our DFT code (112 atoms): 53 s on 16 vCPUs (AMD EPYC).", "rev-vdW-DF2 single point on a slab in our DFT code, with a search for lower electronic states, 3 runs (112 to 143 atoms): 47 to 405 s each on 16 vCPUs (AMD EPYC).", "r²SCAN+rVV10 single point on a slab in our DFT code, with a search for lower electronic states, 2 runs (112 to 143 atoms): 153 to 173 s each on 16 vCPUs (AMD EPYC).", "optB88-vdW single point on a slab in our DFT code, with a search for lower electronic states, 2 runs (112 to 143 atoms): 37 to 43 s each on 16 vCPUs (AMD EPYC).", "RPBE single point on a slab in our DFT code, with a search for lower electronic states, 2 runs (112 to 143 atoms): 37 to 48 s each on 16 vCPUs (AMD EPYC).", "searches for saddles and their ends with a learned potential, and not DFT (143 atoms): 46 s on one shared H100.", "rev-vdW-DF2 force constants of an adsorbate by finite differences in our DFT code, 6 runs (143 atoms): 780 to 2,928 s each on 16 vCPUs (AMD EPYC, Intel Xeon)."]}